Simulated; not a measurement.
{"fragment": "SiH3", "formula": "SiH3", "covered_by": "acac*, 3 in the cell, or 1.7 a nm²", "abbreviations": {"acac": "acetylacetonate, C5H7O2"}, "face": "Rh(211)", "about": "Part of a network of reactions for the thermal atomic layer deposition of Rh on itself. The slab was cut from the crystal at rev-vdW-DF2's lattice (a = 3.811 Å), and is 8.4 Å thick, with its lowest 50% of atoms held. It has (111) terraces three atoms wide, between (100) steps. In rev-vdW-DF2's tests of this slab with Cl, CO and an adatom, a finer k-mesh than the energies' moved an energy of adsorption by up to 0.02 eV (1.3%), a wider cell (where the site was the same) by 0.006 eV (0.4%), and more held layers by 0.03 eV (1.7%), where the percentages are of those energies' mean size. The clean slab has no moment in rev-vdW-DF2, but r²SCAN+rVV10 has a magnetic state that is 2 meV an atom lower, which isn't used.", "method": "Plane-wave PAW DFT in our DFT code. rev-vdW-DF2 made the structures and vibrations, from starts that learned potentials proposed, and r²SCAN+rVV10, optB88-vdW and RPBE are single points on those structures. optB88-vdW is close kin to rev-vdW-DF2, so their agreement shows little. RPBE has no dispersion, so it binds large fragments too weakly, to the slab and to each other. A star marks what is adsorbed. Energies are electronic, with no zero-point energy unless they say so. PET-MAD ran with D3 dispersion. The slab is Rh120, with its lowest 60 atoms held, in a cell of 1.78 nm² by 25 Å, with a dipole correction. Its k-mesh is 2×2 shifted for structures and 2×2 shifted for energies, which are extrapolated from a Gaussian smearing of 0.2 eV. Each energy had a search for lower electronic states. rev-vdW-DF2's also tested for a magnet, and the other methods have spin only where it found one. In a bond or a structure the slab's atoms are marked (s) and the layer's (l), and z is from the slab's highest atom under the layer alone. Atoms count as bonded within 1.22 times the sum of their covalent radii plus 0.1 Å, and hollows of different stacking aren't told apart. Wavenumbers are with the slab held still, so by the reduced mass the stretch of a bond to one of its atoms is too low, by up to about half where that atom is much the lighter. The layer is held still too, so the stretch of a heavy atom's bond to one of its light atoms can be several times too low. The layer's copies are spectators, and whatever the equation names is added to them. Every structure has that same count, which stay whole on the slab but are arranged anew, and its energy is taken against the layer alone, as its own search arranged it, which needn't be the lowest way. What is added can squeeze the spectators into the rest of a small cell, which can cost more than on a wide face at this coverage. Only a metal atom that is added, bare or in a complex, may bond to spectators, and not if one of its ligands is their like. Any other bond to one counts as another species, and so as another step. Whether such a layer would form, or last at a process's temperature, isn't tested here.", "the_layer_alone_in_rev-vdW-DF2": {"copies_by_their_bonds": {"C to 1 Rh (×2); O to 1 Rh (×2)": 2, "C to 1 Rh (×3); O to 1 Rh (×2)": 1}}, "known_errors": ["Against 9 binding energies of H, O and small molecules on Ru, Rh and Ir, derived from measurements, the mean absolute error was 0.33 eV (29% of the mean size) in rev-vdW-DF2, 0.49 (43%) in r²SCAN+rVV10, 0.33 (29%) in optB88-vdW and 0.29 (25%) in RPBE. In rev-vdW-DF2, all of them were too strong. RPBE's error is mostly that of NH₃ and two alkanes, which it binds too weakly or not at all. In rev-vdW-DF2, 7 differences between them of over 0.2 eV (0.61 on average) were 25% off, and 100% had the right sign. So rev-vdW-DF2 missed our pass mark (0.2 eV and 25%, with differences under 50% off and 85% right in sign). Trends between faces are barely tested. No measured case had a halogen, a precursor or a large ligand, or was on Mo or a compound.", "That check is of clean faces. Among spectators only two values were checked, water's binding among O on Ru and CO's barrier to burning among O on Rh (with 0.44 of a layer, against the measured 0.5), and the mean absolute error was 0.18 eV (20% of the mean size) in rev-vdW-DF2, 0.33 (37%) in r²SCAN+rVV10, 0.18 (21%) in optB88-vdW and 0.27 (30%) in RPBE. These are too few for a pass.", "A lower arrangement may exist. A fragment that is no step's reactant has seldom had such a start.", "Of 161 random states and tops on covered faces, a search twice as long from another seed found one lower by over 0.1 eV for 29 (18%), by 1.12 eV at most, and only a higher one for 25. It found one for 1 of the 2 that had none.", "In 14 random cases with no spin in the narrower cells, VASP's r²SCAN+rVV10 gave the saddles' heights over their two ends within 0.008 eV of this program's on average (1.0% of their mean size), and 0.04 eV at worst."], "search": "The learned potential PET-MAD relaxed 66 starts, and then 32 changes to the lowest. Some were set aside, as it broke up (32 starts); it bonded to a spectator (6 starts); a spectator broke up (3 starts). Another learned potential relaxed the lowest again. DFT relaxed 4 of the proposed structures.", "reaction": "SiH4(g) → SiH3* + 0.5 H2(g)", "its_energy_eV": {"covered": {"rev-vdW-DF2": -2.39, "r²SCAN+rVV10": -2.86, "optB88-vdW": -2.0, "RPBE": -1.15, "range": "1.71 eV, 81% of their mean size (0.86 eV without RPBE)", "signs": "agree"}, "clean": {"rev-vdW-DF2": -2.49, "r²SCAN+rVV10": -2.86, "optB88-vdW": -2.31, "RPBE": -1.9}}, "rise_from_the_clean_face_eV": {"rev-vdW-DF2": 0.1, "r²SCAN+rVV10": 0.0, "optB88-vdW": 0.31, "RPBE": 0.76, "range": "0.76 eV, 260% of their mean size (0.31 eV without RPBE)", "signs": "too near zero to tell"}, "in_rev-vdW-DF2": {"bonded": "Si to 5 Rh; H to 1 Rh (×3)", "bonded_on_the_clean_face": "Si to 3 Rh; H to 1 Rh (×2)", "bonds_to_the_slab_Å": {"Si1–Rh(s)": [2.35, 2.38, 2.39, 2.39, 2.5], "H2–Rh(s)": [1.65], "H3–Rh(s)": [1.66], "H4–Rh(s)": [1.81]}, "own_bonds_Å": {"Si1–H2": 1.89, "Si1–H3": 1.87, "Si1–H4": 1.67}, "bader_charge_e": 0.59, "bader_charges_e": {"Si1": 1.47, "H2": -0.2, "H3": -0.23, "H4": -0.44}, "work_function_eV": {"the_layer_alone": 4.52, "with_it": 4.59}, "wavenumbers_cm-1": "198 256 290 304 383 440 483 519 685 1405 1612 1640", "to_the_nearest_spectators_Å": ["H3–H(l) 2.37", "Si1–O(l) 4.06", "H3–H(l) 4.37"], "structure_Å": "Si1 0.00 0.00 0.34; H2 -1.12 1.15 1.34; H3 -0.50 -1.54 1.27; H4 1.49 0.28 1.02; Rh(s) -0.06 1.42 -1.54; Rh(s) 0.54 -1.35 -1.56; Rh(s) 2.27 0.45 -0.61; Rh(s) -2.18 0.91 0.10; Rh(s) -1.56 -1.78 0.02; H(l) 0.86 -3.26 2.17; O(l) -3.98 0.06 1.13; H(l) -4.48 -3.35 1.45"}, "notes": ["Some of the clean face's values are from a cell of another width."], "doubts": ["Some of these results are doubtful; see the notes after them."], "notes_on_the_results": {"doubts": ["In rev-vdW-DF2 3 of 4 starts of SiH3* didn't stay as they were. The lowest of those became SiH* + 2 H*, 1.06 eV below the given state, which may be short-lived.", "In rev-vdW-DF2 2 of 3 starts of SiH3* on the clean face didn't stay as they were. The lowest of those became SiH* + 2 H*, 1.29 eV below the given state, which may be short-lived."]}, "run_times": ["a search for a fragment's layers with the learned potential PET-MAD (260 atoms): 11,988 s on 16 vCPUs (AMD EPYC).", "anneals by molecular dynamics, and relaxations with a learned potential, and not DFT (162 atoms): 139 s on one shared H100.", "relaxations with a learned potential, and not DFT, 2 runs (162 to 166 atoms): 2 to 3 s each on one shared H100.", "rev-vdW-DF2 relaxation of a slab in our DFT code, 8 runs (162 to 166 atoms): 449 to 1,946 s each on 16 vCPUs (AMD EPYC, Intel Xeon).", "rev-vdW-DF2 single point on a slab in our DFT code, with a search for lower electronic states, 4 runs (162 to 166 atoms): 250 to 731 s each on 16 vCPUs (AMD EPYC, Intel Xeon).", "a search for a fragment's poses with the learned potential PET-MAD (124 atoms): 335 s on 16 vCPUs (Intel Xeon).", "a search for a fragment's poses among spectators with the learned potential PET-MAD (166 atoms): 1,564 s on 16 vCPUs (Intel Xeon).", "r²SCAN+rVV10 single point on a slab in our DFT code, with a search for lower electronic states, 2 runs (162 to 166 atoms): 286 to 433 s each on 16 vCPUs (AMD EPYC, Intel Xeon).", "optB88-vdW single point on a slab in our DFT code, with a search for lower electronic states, 2 runs (162 to 166 atoms): 106 to 126 s each on 16 vCPUs (AMD EPYC).", "RPBE single point on a slab in our DFT code, with a search for lower electronic states, 2 runs (162 to 166 atoms): 112 to 128 s each on 16 vCPUs (Intel Xeon).", "rev-vdW-DF2 force constants of an adsorbate by finite differences in our DFT code (166 atoms): 1,437 s on 16 vCPUs (Intel Xeon)."]}